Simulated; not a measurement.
{"formula": "BaCu4Al2", "space_group": "I4/mcm", "property": "plasma frequency and Fermi velocity", "method": {"name": "r²SCAN", "program": "The DFT code and BoltzTraP2 26.3.1", "known_error": "In our tests on 28 metals, its plasma frequencies missed the measured ones by 13% in the median and were mostly too high, most of all in the magnets Fe and FeSn, at 1.7 and 2.6 times the measured."}, "notes": ["BoltzTraP2 interpolated the bands from 1470 irreducible k-points. The sums over the Fermi surface are at 300 K, without spin–orbit coupling. The plasma frequency is Drude's, unscreened. All electrons are taken to have one mean free path λ, which isn't calculated. Correlations that make electrons heavier are left out."], "values": {"plasma_frequency_eV": 4.07, "rms_fermi_velocity_1e5_m_per_s": 4.7, "resistivity_times_mean_free_path_1e-16_ohm_m2": 15.4, "lowest_plasma_frequency_eV": 3.72, "highest_plasma_frequency_eV": 4.7, "resistivity_times_mean_free_path_along_best_axis_1e-16_ohm_m2": 11.5, "resistivity_times_mean_free_path_along_worst_axis_1e-16_ohm_m2": 18.6}, "structure": {"cell": {"a": 8.009, "c": 7.511}, "sites": [["Ba", "4a", 0, 0, 0.25], ["Cu", "16l", 0.1386, 0.6386, 0.1616], ["Al", "8h", 0.349, 0.849, 0]], "relaxed_in": "r²SCAN", "starting_structure": "a calculated one from the Alexandria database"}, "ground_state": {"method": "r²SCAN", "program": "dft", "energy_above_hull_meV_per_atom": 64, "magnetic_order": "none"}, "notes_on_the_results": {"notes": ["The plasma frequency is 3.72 eV in the ab plane and 4.70 along c, with a root mean square of 4.07. On their own k-mesh, these sums have 0.49 states per eV and atom at the Fermi level.", "The resistivity times λ is 18.6 × 10⁻¹⁶ Ω m² in the ab plane and 11.5 along c, with a harmonic mean of 15.4."]}, "run_times": {"this_property": ["r²SCAN single point with band energies (14 atoms, 192 k-points, bands at 40 k-points): 35 s on 4 vCPUs (Intel Xeon).", "r²SCAN single point with band energies, 9 runs (14 atoms, 192 k-points): from 24 s (bands at 94 k-points) to 98 s (bands at 735 k-points) on 16 vCPUs (Intel Xeon), summing to 7.7 min.", "BoltzTraP2, band interpolation and Boltzmann transport, 5 runs (14 atoms, 6 bands): from 3 s (40 irreducible k-points) to 18 s (1,470 irreducible k-points) on 4 vCPUs (AMD EPYC), summing to 37 s.", "Together these used 2.1 vCPU-hours."]}}